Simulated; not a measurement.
{"formula": "C2H18CdN2O12S2", "space_group": "P-1", "property": "band gap", "method": {"name": "HSE06, without phonons or spin–orbit coupling, but for the values that name the coupling", "program": "dft", "known_error": "In our tests on crystals of molecules or rare-gas atoms, HSE06's gap was 2 to 4.6 eV narrower than our G₀W₀'s and 3.8 narrower than one measured band gap, though 0.3 above one edge of absorption."}, "notes": ["Coordinates of k are in the reciprocal axes of the conventional cell."], "structure": {"cell": {"a": 6.873, "b": 7.154, "c": 7.33, "alpha": 74.32, "beta": 70.49, "gamma": 78.03}, "sites": [["N", "2i", 0.324, 0.4969, 0.7583], ["H", "2i", 0.0368, 0.7385, 0.3682], ["H", "2i", 0.1558, 0.6089, 0.2122], ["H", "2i", 0.2018, 0.595, 0.7219], ["H", "2i", 0.2593, 0.9582, 0.6116], ["H", "2i", 0.2649, 0.3835, 0.8746], ["H", "2i", 0.3636, 0.339, 0.5438], ["H", "2i", 0.4172, 0.941, 0.7275], ["H", "2i", 0.4101, 0.5675, 0.8033], ["H", "2i", 0.4169, 0.6878, 0.3715], ["Cd", "1a", 0, 0, 0], ["C", "2i", 0.458, 0.4169, 0.5847], ["S", "2i", 0.2069, 0.2203, 0.2513], ["O", "2i", 0.0035, 0.7418, 0.6119], ["O", "2i", 0.0543, 0.7258, 0.2332], ["O", "2i", 0.1871, 0.189, 0.0649], ["O", "2i", 0.2752, 0.9169, 0.7452], ["O", "2i", 0.3204, 0.3923, 0.1949], ["O", "2i", 0.3241, 0.0449, 0.3449]], "relaxed_in": "r²SCAN+rVV10", "starting_structure": "a measured one from the Crystallography Open Database"}, "values": {"band_gap_eV": 6.71, "gap_type": "indirect", "valence_top_at": "zone-boundary point k = (0.5, 0, 0.5)", "conduction_bottom_at": "Γ", "least_direct_gap_eV": 6.84, "least_direct_gap_at": "Γ", "band_gap_with_spin_orbit_eV": 6.71}, "ground_state": {"method": "r²SCAN+rVV10", "program": "dft", "energy_above_hull_meV_per_atom": 53, "band_gap_eV": 5.39, "magnetic_order": "none"}, "notes_on_the_results": {"notes": ["Spin–orbit coupling doesn't change the gap in r²SCAN on this structure, and so is taken not to change HSE06's."]}, "run_times": {"this_property": ["HSE06 single point with band energies (37 atoms, 3×3×3 k-mesh, bands at 7 k-points): 27 s on 16 vCPUs (AMD EPYC).", "r²SCAN single point, 2 runs (37 atoms): 6 s (36 k-points) and 15 s (144 k-points) on 16 vCPUs (AMD EPYC).", "r²SCAN single point with band energies, 2 runs (37 atoms, 36 k-points): 10 s (bands at 37 k-points) and 13 s (bands at 144 k-points) on 16 vCPUs (AMD EPYC).", "r²SCAN+SOC single point with band energies (37 atoms, 36 k-points, with a search for the band edges over many further k-points): 17 s on 16 vCPUs (AMD EPYC).", "Together these used 23 vCPU-minutes.", "Of these, the runs added for a study of the band edges with spin–orbit coupling (methods run: r²SCAN, r²SCAN+SOC) used 16 vCPU-minutes.", "A calculation may also rest on runs that weren't added for it."]}}